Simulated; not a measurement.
{"formula": "Ag2SnTe2", "space_group": "Pm", "property": "relaxed structure and formation energy", "method": {"name": "r²SCAN+rVV10", "program": "dft"}, "notes": ["The values with spin–orbit coupling rest on a further run, with no atom moved. All the others leave it out.", "The hull is built from a list of measured and predicted phases of these elements, in the same method. Most of those were relaxed by a learned potential and then loosely by DFT, which in a few left the potential's cell as it was.", "In our tests the cohesive energies of 22 transition metals missed by 0.4 eV per atom on average, and a compound carries its elements' errors in proportion.", "A label such as Ag1 counts that element's sites, in the structure's order.", "The formation energy is relative to fcc Ag, grey Sn and trigonal Te.", "Our list of phases has no other structure of this formula, so none was compared.", "Its two gaps alone don't show whether spin–orbit coupling has inverted the bands.", "r²SCAN+rVV10 puts Cu's and Ag's filled d levels too high, so such a compound's gap is typically 0.6 to 1.1 eV too narrow, and can close.", "With spin–orbit coupling a gap in r²SCAN+rVV10 is usually too narrow, unless the bands are inverted, so it needn't be nearer the real one than the gap without."], "caution": "Some of these results are doubtful; see the notes after them.", "values": {"formation_energy_eV_per_atom": -0.075, "energy_above_hull_meV_per_atom": 91, "cohesive_energy_eV_per_atom": 3.04, "band_gap_eV": 0.43, "gap_is_direct": false, "least_direct_gap_eV": 0.54, "density_g_per_cm3": 7.05, "volume_Å3_per_atom": 27.79, "magnetic_order": "none", "formation_energy_with_spin_orbit_eV_per_atom": -0.066, "band_gap_with_spin_orbit_eV": 0.23, "least_direct_gap_with_spin_orbit_eV": 0.32, "dimensions_of_bonding": 3, "is_polar": true, "nearest_neighbours_Å": {"Ag–Te": 2.8, "Sn–Te": 2.97}, "neighbours": {"Ag1": "4 Te (1 at 2.82, 2 at 2.90 and 1 at 2.98 Å), 4 Ag at 3.12 Å and 1 Sn at 3.61 Å [AgTe₄ tetrahedron, angles 96 to 119°]", "Ag2": "4 Te (2 at 2.80, 1 at 2.88 and 1 at 3.13 Å) and 4 Ag at 3.12 Å [AgTe₄ tetrahedron, uneven bonds, angles 92 to 117°]", "Sn": "6 Te at 2.97 to 3.57 Å and 1 Ag at 3.61 Å [SnTe₆ trigonal prism]", "Te1": "4 Ag (2 at 2.80, 1 at 2.82 and 1 at 2.98 Å) and 2 Sn at 2.97 and 3.26 Å", "Te2": "4 Ag (1 at 2.88, 2 at 2.90 and 1 at 3.13 Å) and 4 Sn (2 at 3.10 and 2 at 3.57 Å)"}, "lowest_mixture_of_other_formulas": [{"formula": "AgSnTe2", "space_group": "R-3m", "share_of_atoms": 0.8, "formation_energy_eV_per_atom": -0.208, "structure_is_by_analogy": true}, {"formula": "Ag", "share_of_atoms": 0.2}], "energy_above_that_mixture_meV_per_atom": 91}, "structure": {"cell": {"a": 4.322, "b": 4.471, "c": 7.484, "beta": 106.1}, "sites": [["Ag", "1a", 0, 0, 0], ["Ag", "1b", 0.4829, 0.5, 0.9657], ["Sn", "1a", 0.7437, 0, 0.4204], ["Te", "1a", 0.3459, 0, 0.7318], ["Te", "1b", 0.081, 0.5, 0.2558]], "relaxed_in": "r²SCAN+rVV10", "before_relaxation": {"source": "a calculated one from the Alexandria database", "space_group": "Pm", "cell": {"a": 4.376, "b": 4.605, "c": 7.415, "beta": 106.59}, "sites": [["Ag", "1a", 0, 0, 0], ["Ag", "1b", 0.4818, 0.5, 0.9536], ["Sn", "1a", 0.7264, 0, 0.4044], ["Te", "1a", 0.342, 0, 0.7256], ["Te", "1b", 0.082, 0.5, 0.2534]]}}, "notes_on_the_results": {"notes": ["DFT reaches this structure both by itself and after a learned potential has taken the relaxation's first steps. No distortion of lower symmetry was looked for, except any that an order of spins or orbitals brings, so the crystal may be unstable against one.", "With a gap as narrow as this crystal's, r²SCAN+rVV10 can put the wrong valley lowest, as it does in Ge.", "Through its 4 Te, Ag1 shares edges with 4 Ag and 3 Sn, and corners with 4 Ag (Ag–Te–Ag 96 to 101°) and 6 Sn. Through its 4 Te, Ag2 shares edges with 4 Ag and 2 Sn, and corners with 4 Ag (Ag–Te–Ag 92 to 106°) and 8 Sn. Through its 6 Te, Sn shares faces with 2 Sn, edges with 5 Ag and 2 Sn, and corners with 14 Ag and 4 Sn (Sn–Te–Sn 137°).", "No moments survive from a start with parallel spins.", "The band gap is indirect, from a point near k = (0.25, 0.09, −0.14) to a point near k = (0.33, 0, −0.17). At their nearest, the two edges' k-points lie 0.17 Å⁻¹ apart. The least direct gap lies at a point near k = (0.33, 0.01, −0.18). Here k is in the reciprocal axes of the conventional cell."], "on_the_method": {"known_error": "On compounds with a large volume per atom in our tests, it missed measured formation enthalpies by 0.06 eV per atom and volumes by 1.7% on average. Its competing phases and elements may have used any of our builds. Put on one zero, their energies agreed within 0.13 meV per atom in nine of ten, but about one magnetic run in fifty ended in another state."}}, "run_times": {"relaxation_and_ground_state": ["The learned potential PET-MAD, first guess at the structure, which DFT may not use (5 atoms): 16 s on 4 vCPUs (AMD EPYC).", "r²SCAN+rVV10 single point, 6 runs (5 atoms): from 7 s (90 k-points) to 19 s (288 k-points) on 4 vCPUs (AMD EPYC), summing to 81 s.", "r²SCAN+rVV10 relaxation, 2 runs (5 atoms): 13 s (75 k-points, 6 steps) and 25 s (120 k-points, 8 steps) on 4 vCPUs (AMD EPYC).", "r²SCAN+rVV10 single point with band energies (5 atoms, 168 k-points, bands at 261 k-points): 13 s on 16 vCPUs (AMD EPYC).", "r²SCAN+rVV10 single point with band energies, 4 runs (5 atoms, 168 k-points): from 9 s (bands at 11 k-points) to 15 s (bands at 42 k-points) on 4 vCPUs (AMD EPYC), summing to 48 s.", "r²SCAN+rVV10+SOC single point with band energies, 2 runs (5 atoms, 90 k-points): 11 s (with a search for the band edges over many further k-points) and 12 s (bands at 16 k-points) on 16 vCPUs (AMD EPYC).", "Together these used 22 vCPU-minutes."]}}